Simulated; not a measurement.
{"formula": "TlCdCo2Cl8", "space_group": "P-1", "property": "effective masses", "method": {"name": "r²SCAN+U+rVV10 without spin–orbit coupling or phonons, as the bare bands' conductivity masses, averaged over each edge's carriers at 300 K", "program": "The DFT code and BoltzTraP2 26.3.1", "known_error": "Our tests don't cover masses that fail their checks, or that are from a gap under 0.1 eV."}, "notes": ["These masses can depend strongly on the U, and with the same U two codes differed by a quarter in one of our tests. Real carriers in such a crystal may hop as small polarons, which are left out.", "The remaining notes are on the crystal's structure and ground state.", "In our tests on five chlorides and bromides, the gap in r²SCAN with a U was up to 1.5 eV too narrow.", "r²SCAN+U+rVV10 can choose the wrong magnetic order, or give one to a crystal that really has none."], "caution": "Some of these results are doubtful; see the notes after them.", "values": {"electron_mass_mₑ": null, "hole_mass_mₑ": null}, "structure": {"cell": {"a": 6.212, "b": 6.274, "c": 9.422, "alpha": 71.56, "beta": 72.24, "gamma": 60.49}, "sites": [["Tl", "1a", 0, 0, 0], ["Cd", "1h", 0.5, 0.5, 0.5], ["Co", "2i", 0.2513, 0.2435, 0.2514], ["Cl", "2i", 0.1125, 0.7858, 0.676], ["Cl", "2i", 0.2066, 0.575, 0.3223], ["Cl", "2i", 0.3483, 0.3058, 0.0015], ["Cl", "2i", 0.4278, 0.1136, 0.6676]], "relaxed_in": "r²SCAN+U+rVV10 (U = 2.3 eV on Co)", "starting_structure": "a calculated one from the Alexandria database"}, "ground_state": {"method": "r²SCAN+U+rVV10", "program": "dft", "energy_above_hull_meV_per_atom": 129, "magnetic_order": "antiferromagnetic", "kind_of_order_is_decided_in_this_method": false}, "notes_on_the_results": {"notes": ["Carrier masses, by BoltzTraP2 on the DFT code's bands in r²SCAN+U+rVV10 without spin–orbit coupling, whose gap is 0.07 eV. They are averaged over the carriers in all of a band edge's valleys at 300 K, with one relaxation time. The figures in these notes are only a guide, and aren't given as values.", "Electrons: 3.67 mₑ at 25° from the normal to the ac plane, 3.95 at 12° from c and 20.9 at 9° from the normal to the bc plane, with a harmonic mean of 5.23. Their density-of-states mass, with all bands and valleys, is 3.85 mₑ. At the edge's own wavevector, the next band of its spin lies 2.72 eV higher. Among the states within 0.1 eV of the edge, that vertical distance falls to about 2.63 eV.", "Holes: 5.50 mₑ at 27° from [1−1−1], 10.7 at 9° from [11−1] and 28.3 at 18° from [1−11], with a harmonic mean of 9.66. Their density-of-states mass, with all bands and valleys, is 7.96 mₑ. At the edge's own wavevector, the next band of its spin lies 0.23 eV lower. Among the states within 0.1 eV of the edge, that vertical distance falls to about 0.09 eV.", "The magnetic cell is twice as large as the crystal's primitive cell. That folds the bands, so the next band can be the same one, brought from another wavevector.", "With a gap under 0.1 eV the masses are unsure, since a slight error in the levels could close it, or change a light mass greatly.", "The remaining notes are on the crystal's structure and ground state.", "The crystal's relaxation began in space group R-3 with 12 atoms in the primitive cell, and didn't keep that symmetry.", "The magnetic order is undecided, since the lowest states are too close to rank with confidence."]}, "run_times": {"this_property": ["r²SCAN+U+rVV10 single point with band energies, 5 runs (24 atoms, 240 k-points, spin-polarised): from 1.7 min (bands at 60 k-points) to 6.2 min (bands at 320 k-points) on 16 vCPUs, summing to 20 min.", "BoltzTraP2, band interpolation and Boltzmann transport (24 atoms, 14 bands, 373 irreducible k-points): 6 s on 4 vCPUs (AMD EPYC).", "Together these used 5.5 vCPU-hours."]}}